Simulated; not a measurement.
{"formula": "Pb2Pa2Se7", "space_group": "Imm2", "property": "electric field gradients and quadrupole couplings", "method": {"name": "r²SCAN+rVV10", "program": "dft", "known_error": "In our tests on 74 crystals, 83 quadrupole couplings of various elements lay typically 10% from the measured ones, and within 25% four times in five, though small ones can be far off."}, "notes": ["The gradients are for atoms at rest. Vzz is the tensor's principal value of largest size. A site's number counts its element's sites in the structure's order.", "Spin–orbit coupling is left out, which can move the gradients at and beside Pb and Pa. In our tests it moved some heavy elements' by next to nothing, and Bi's in Bi₂Se₃ by over half.", "We haven't compared a gradient at Pb1 and Pb2 with measurement, so the known error doesn't cover it.", "The remaining notes are on the crystal's structure and ground state.", "Few compounds of Pa have been made, so a missing competing phase is likelier than usual.", "The ground state's two gaps alone don't show whether spin–orbit coupling has inverted the bands.", "Without spin–orbit coupling, the gap in r²SCAN+rVV10 of a compound of Pb, Bi or Po can be far wider than the real one, as it is in PbTe and Bi₂Te₃.", "With spin–orbit coupling a gap in r²SCAN+rVV10 is usually too narrow, unless the bands are inverted, so it needn't be nearer the real one than the gap without."], "caution": "Some of these results are doubtful; see the notes after them.", "values": {"sites": {"Pb1": {"Vzz_1e21_V_per_m2": -29.5, "asymmetry": 0.34, "Vzz_axis": "along c (towards a neighbouring Se)"}, "Pb2": {"Vzz_1e21_V_per_m2": 14.8, "asymmetry": 0.92, "Vzz_axis": "along b"}, "Pa": {"Vzz_1e21_V_per_m2": null}, "Se1": {"Vzz_1e21_V_per_m2": 13.2, "asymmetry": 0.35}, "Se2": {"Vzz_1e21_V_per_m2": 2.85, "asymmetry": 0.84}, "Se3": {"Vzz_1e21_V_per_m2": 3.99, "asymmetry": 0.8}, "Se4": {"Vzz_1e21_V_per_m2": 4.97, "asymmetry": 0.63}}}, "structure": {"cell": {"a": 4.03, "b": 15.439, "c": 9.117}, "sites": [["Pb", "2a", 0, 0, 0], ["Pb", "2b", 0, 0.5, 0.0194], ["Pa", "4d", 0, 0.2421, 0.2397], ["Se", "2a", 0, 0, 0.3045], ["Se", "4d", 0, 0.1298, 0.7275], ["Se", "4d", 0, 0.3169, 0.9354], ["Se", "4d", 0, 0.3455, 0.5522]], "relaxed_in": "r²SCAN+rVV10", "starting_structure": "a calculated one from the Alexandria database"}, "ground_state": {"method": "r²SCAN+rVV10", "program": "dft", "energy_above_hull_meV_per_atom": 29, "magnetic_order": "none"}, "notes_on_the_results": {"notes": ["In 10²¹ V/m², Vzz comes out as −27.2 (asymmetry 0.79) at Pa. That isn't given as a value, since the f shell may be partly filled, and this calculation can't be relied on for which of its orbitals are filled.", "By Löwdin's projections, Pb1's p orbital along the axis of Vzz holds 0.60 electrons, and the two across it 0.49 each on average; Pb2's p orbital along the axis of Vzz holds 0.52 electrons, and the two across it 0.58 each on average. These counts move charge from anions to cations, so they compare only between sites with like neighbours, and to about 0.03 electron. In our tests an imbalance of under 0.2 electron followed the gradient poorly.", "Where the asymmetry is near 1, Vzz's sign and axis say little."]}, "run_times": {"this_property": ["r²SCAN+rVV10 single point with electric field gradients (11 atoms, 135 k-points): 3.6 min on 4 vCPUs (Intel Xeon).", "r²SCAN+rVV10 single point (11 atoms, 135 k-points): 3.0 min on 4 vCPUs (Intel Xeon).", "Together these used 27 vCPU-minutes."]}}